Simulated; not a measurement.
{"formula": "Y6Ge2TeS3", "space_group": "C2/m", "property": "Bader charges", "method": {"name": "r²SCAN, with Bader's analysis of the density", "program": "our DFT code", "known_error": "In our tests on over 100 crystals, our DFT code's and VASP's mean charges of an element differed by 0.01 e in the median, and by about 0.3 e at most, in perchlorates, where our DFT code's match a calculation with all the electrons."}, "notes": ["Sites are numbered by element in the order of the structure's list, and are given only where an element's atoms differ by 0.05 e or more.", "A Bader charge is not an oxidation state: in a salt it's usually smaller, and in an alloy it also counts how the atoms share the space.", "Our own script averages the atoms' charges, and gives any maximum of the density on a bond between two like atoms of a non-metal or metalloid to those atoms.", "Electrons between the atoms, as in an electride, count as an atom's unless the density has a maximum there.", "The values leave out spin–orbit coupling."], "structure": {"cell": {"a": 17.722, "b": 4.083, "c": 8.196, "beta": 102.44}, "sites": [["Y", "4i", 0.1681, 0, 0.5817], ["Y", "4i", 0.1747, 0, 0.0975], ["Y", "4i", 0.4964, 0, 0.7236], ["Ge", "4i", 0.3335, 0, 0.6661], ["Te", "2a", 0, 0, 0], ["S", "2c", 0, 0, 0.5], ["S", "4i", 0.3362, 0, 0.1644]], "relaxed_in": "r²SCAN", "starting_structure": "a calculated one from the Alexandria database"}, "values": {"mean_charges_e": {"Y": 1.75, "Ge": -2.11, "Te": -1.44, "S": -1.61}, "charges_of_unlike_sites_e": {"S1": -1.67, "S2": -1.57}, "mean_basin_volumes_Å3": {"Y": 16.0, "Ge": 34.0, "Te": 37.4, "S": 29.4}}, "ground_state": {"method": "r²SCAN", "program": "our DFT code", "energy_above_hull_meV_per_atom": 52, "magnetic_order": "none"}, "run_times": {"this_property": ["Our DFT code, r²SCAN single point with Bader charges (12 atoms, 288 k-points): 17 s on 16 vCPUs (AMD EPYC)."]}}